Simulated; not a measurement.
{"material": "PtGa₂ on AlN(0001)", "family": "contacts to nitride semiconductors", "design": {"semiconductor": "AlN", "face": "(0001)", "contact": "PtGa2"}, "name": "PtGa₂ on AlN(0001)", "semiconductor": "AlN", "semiconductor_face": "(0001)", "contact": "PtGa2", "contact_structure": "fluorite type", "contact_space_group": "Fm-3m", "spin": "none, so any magnetic order is left out", "terminating_element": null, "segregated_element": null, "method": "Periodic cells of alternating semiconductor and contact, each with two interfaces and its own orientation of the contact, which takes the strain. The learned potential PET-MAD chose each cell's endings and arrangement. Our DFT code then relaxed all but the semiconductor's middle in r²SCAN (PAW, 480 eV). A barrier joins r²SCAN's Fermi level to the bulk's HSE06 band edges through the electrostatic potential in that middle, with spin–orbit coupling in the valence edge. It is the named face's, and the interface energy is the mean of that face's and the opposite one's. The interface energy is against the bulk semiconductor and the strained contact, whose strain energy is the learned potential's, at the chemical potentials given, which are in the middle of any range that is left free, and against the pure element for any added atoms. That with no reservoir has each cell at the potentials that favour it least, of those that the two crystals allow. A relaxation has settled once its forces are under 0.12 eV/Å and the next step promises under 0.03 eV, or once they are under 0.35 eV/Å and two steps have gained under 0.03 eV.", "check_against_measurements": {"summary": "This method failed its comparison with measurements on such contacts. Against published electron barriers of 13 contacts on GaN and AlN, it was 1.16 eV off (root mean square), though studies of n-type and p-type layers differ by more than that among themselves. Within one study, the difference between two contacts was 1.00 eV off, which is worse than the 0.42 eV of predicting none. AlGaN₂, BN, most compounds and interface energies are unchecked. That comparison came before the search was made to favour stoichiometric faces, and a rerun of most of its cases was still worse than predicting none. The calculated gaps of GaN and AlN are 3.15 and 5.61 eV, against a measured 3.43 (Liu et al., MRS Proceedings) and 6.02 (Physical Review B 82, 075208, 2010). So these values are this method's, and aren't known to be a real contact's.", "properties": {}}, "notes": ["with one cell, the barrier is that of the arrangement found, and another search could give a different one", "on this polar face the barrier is rough, as the potential's slope in the semiconductor's middle is followed in a straight line to the face", "every interface is clean and at 0 K; the search lets the outer 3 to 4 Å of each crystal mix, which for a reactive metal can take up most or all of the contact, as that may be only 11 Å thick", "the search is short and can miss the lowest arrangement, and the barriers have no image lowering or band bending", "the k-mesh is shifted to leave out the zone's centre, so states at a band's very edge aren't sampled; a negative barrier means that the Fermi level lies in the band, and its size is rough", "VASP supplied the band edges' small steps from the k-mesh to the true extrema, and the spin–orbit shift", "in choosing the cells, any more or less N than a stoichiometric face has was priced at whichever end of the semiconductor's range of chemical potentials favours it least", "the search could add or remove outer atoms, so the element that meets the contact needn't be the one that usually ends this face"], "electron_barrier_eV": 2.74, "hole_barrier_eV": 2.86, "hse06_band_gap_eV": 5.61, "interface_energy_J_per_m2": 2.06, "interface_energy_with_no_reservoir_J_per_m2": 2.12, "values_are": "means over the cells", "cells_without_a_result": 0, "barrier_standard_error_eV": 0.27, "barrier_standard_error_is": "from the 0.27 eV by which such a contact's cells usually scatter", "chemical_potentials_against_the_elements_eV": {"Al": -1.63, "N": -1.63, "Pt": -0.95, "Ga": -0.47}, "cells": [{"contact_face": "(111)", "contact_strains_percent": [-2.1, -2.1], "area_angstrom2": 58.5, "formula": "Al63Ga31N63Pt16", "electron_barrier_eV": 2.74, "hole_barrier_eV": 2.86, "interface_energy_J_per_m2": 2.06, "rough_electron_barrier_at_the_opposite_face_eV": 2.69, "k_mesh": [4, 4, 1], "largest_force_eV_per_angstrom": 0.111, "relaxation_settled": true, "thickest_mixed_layer_angstrom": 0.0, "contact_atoms": 47, "contact_atoms_over_3.6_angstrom_from_the_semiconductors": 31, "structure_from_the_learned_potential": {"lattice_angstrom": [[-1.553, 8.069, 0.0], [-6.212, -5.38, 0.0], [1.548, 2.771, 36.533]], "species": ["Pt", "Pt", "Pt", "Ga", "Ga", "Ga", "Ga", "Ga", "Ga", "Ga", "N", "N", "N", "N", "N", "N", "N", "Al", "Al", "Al", "Al", "Al", "Al", "Al", "N", "N", "N", "N", "N", "N", "N", "Al", "Al", "Al", "Al", "Al", "Al", "Al", "N", "N", "N", "N", "N", "N", "N", "Al", "Al", "Al", "Al", "Al", "Al", "Al", "N", "N", "N", "N", "N", "N", "N", "Al", "Al", "Al", "Al", "Al", "Al", "Al", "N", "N", "N", "N", "N", "N", "N", "Al", "Al", "Al", "Al", "Al", "Al", "Al", "N", "N", "N", "N", "N", "N", "N", "Al", "Al", "Al", "Al", "Al", "Al", "Al", "N", "N", "N", "N", "N", "N", "N", "Al", "Al", "Al", "Al", "Al", "Al", "Al", "N", "N", "N", "N", "N", "N", "N", "Al", "Al", "Al", "Al", "Al", "Al", "Al", "N", "N", "N", "N", "N", "N", "N", "Al", "Al", "Al", "Al", "Al", "Al", "Al", "Pt", "Pt", "Pt", "Pt", "Pt", "Ga", "Ga", "Ga", "Ga", "Ga", "Ga", "Ga", "Ga", "Pt", "Pt", "Pt", "Pt", "Ga", "Ga", "Ga", "Ga", "Ga", "Ga", "Ga", "Ga", "Pt", "Pt", "Pt", "Pt", "Ga", "Ga", "Ga", "Ga", "Ga", "Ga", "Ga", "Ga"], "cartesian_positions_angstrom": [[-2.327, 1.345, -13.657], [-5.422, -1.347, -13.654], [-6.208, 2.694, -13.646], [-3.228, -0.525, -12.291], [-4.138, 2.841, -12.29], [-6.606, 0.363, -12.294], [-3.104, 5.376, -12.151], [-1.32, 3.076, -12.183], [-4.487, -3.108, -12.181], [-0.452, 0.014, -12.179], [-3.14, -0.056, -10.311], [-4.596, 2.684, -10.31], [-6.24, 0.052, -10.311], [-1.506, 2.737, -10.247], [-4.64, -2.762, -10.249], [-0.069, 0.013, -10.246], [-3.106, 5.377, -10.137], [-4.699, -0.909, -9.72], [-6.199, 1.828, -9.719], [-3.079, 1.759, -9.718], [-1.543, 4.522, -9.618], [-4.629, 4.451, -9.619], [-1.594, -0.912, -9.617], [-6.214, -3.59, -9.639], [-4.673, -0.904, -7.814], [-6.209, 1.806, -7.814], [-3.095, 1.782, -7.812], [-6.212, -3.588, -7.764], [-1.543, 4.485, -7.743], [-4.661, 4.47, -7.744], [-1.562, -0.891, -7.743], [-4.652, 2.676, -7.176], [-6.206, 0.011, -7.176], [-3.121, -0.002, -7.176], [-1.55, 8.068, -7.166], [-4.661, -2.689, -7.166], [-1.555, 2.686, -7.166], [-3.107, 5.378, -7.158], [-4.66, -2.687, -5.276], [-6.208, 0.004, -5.282], [-3.113, -0.0, -5.282], [-4.657, 2.682, -5.282], [0.004, -0.003, -5.275], [-1.556, 2.686, -5.276], [-3.106, 5.378, -5.269], [-6.212, -3.588, -4.677], [-1.552, 4.483, -4.679], [-4.661, -0.896, -4.674], [-6.21, 1.792, -4.674], [-1.555, -0.897, -4.679], [-3.107, 1.79, -4.674], [-4.66, 4.48, -4.679], [-6.212, -3.586, -2.781], [-1.553, 4.483, -2.781], [-4.659, -0.897, -2.781], [-6.212, 1.793, -2.781], [-1.553, -0.897, -2.781], [-3.106, 1.793, -2.781], [-4.659, 4.483, -2.781], [-4.659, -2.69, -2.193], [-6.212, 0.0, -2.193], [-3.106, 0.0, -2.193], [-4.659, 2.69, -2.193], [0.0, 0.0, -2.193], [-1.553, 2.69, -2.193], [-3.106, 5.38, -2.193], [-4.659, -2.69, -0.294], [-6.212, 0.0, -0.294], [-3.106, 0.0, -0.294], [-4.659, 2.69, -0.294], [0.0, 0.0, -0.294], [-1.553, 2.69, -0.294], [-3.106, 5.38, -0.294], [-6.212, -3.586, 0.294], [-1.553, 4.483, 0.294], [-4.659, -0.897, 0.294], [-6.212, 1.793, 0.294], [-1.553, -0.897, 0.294], [-3.106, 1.793, 0.294], [-4.659, 4.483, 0.294], [-6.212, -3.586, 2.193], [-1.553, 4.483, 2.193], [-4.659, -0.897, 2.193], [-6.212, 1.793, 2.193], [-1.553, -0.897, 2.193], [-3.106, 1.793, 2.193], [-4.659, 4.483, 2.193], [-4.659, -2.69, 2.781], [-6.212, 0.0, 2.781], [-3.106, 0.0, 2.781], [-4.659, 2.69, 2.781], [0.0, 0.0, 2.781], [-1.553, 2.69, 2.781], [-3.106, 5.38, 2.781], [-4.659, -2.686, 4.687], [-6.208, -0.002, 4.686], [-3.11, -0.002, 4.685], [-4.662, 2.689, 4.687], [-0.002, -0.001, 4.689], [-1.552, 2.687, 4.688], [-3.104, 5.385, 4.688], [-6.206, -3.588, 5.264], [-1.549, 4.484, 5.257], [-4.658, -0.896, 5.279], [-6.216, 1.788, 5.265], [-1.56, -0.889, 5.271], [-3.109, 1.788, 5.261], [-4.659, 4.486, 5.256], [-4.65, 4.49, 7.159], [-1.546, 4.479, 7.161], [-3.115, 1.787, 7.167], [-6.195, -3.587, 7.181], [-6.22, 1.784, 7.18], [-1.568, -0.878, 7.193], [-4.659, -0.896, 7.206], [-1.557, 2.682, 7.715], [-4.665, 2.697, 7.722], [-3.093, 5.384, 7.722], [-1.554, 8.069, 7.744], [-4.638, -2.694, 7.758], [-6.222, -0.008, 7.77], [-3.121, 0.017, 7.793], [-1.555, 2.649, 9.614], [-4.682, 2.717, 9.622], [-3.06, 5.4, 9.626], [-1.552, 8.063, 9.683], [-4.608, -2.711, 9.703], [-6.235, -0.022, 9.712], [-3.154, 0.039, 9.767], [-6.207, -3.565, 10.233], [-4.56, 4.491, 10.28], [-6.182, 1.784, 10.274], [-1.576, 4.404, 10.292], [-1.588, -0.894, 10.279], [-3.151, 1.88, 10.303], [-4.7, -0.935, 10.327], [-3.108, 3.565, 12.364], [-0.119, 0.112, 12.303], [-6.38, -2.026, 12.468], [-2.312, -1.867, 12.618], [-5.326, 1.804, 12.715], [-4.247, -3.722, 12.963], [-1.295, 5.693, 12.998], [-4.437, -0.581, 13.148], [-1.973, 1.487, 13.1], [-3.992, 1.451, 14.912], [-0.02, 0.071, 14.813], [-0.65, 3.97, 14.96], [-3.04, -2.481, 15.004], [-5.479, 3.329, 15.558], [-2.204, 5.841, 15.572], [-4.624, -0.787, 15.876], [-1.628, 1.8, 15.666], [-2.221, -0.444, 16.692], [-5.493, -3.079, 16.693], [-3.12, 3.661, 16.64], [-6.186, 1.075, 16.66], [-5.429, 3.251, 18.213], [-2.28, 5.869, 18.227], [-4.64, -0.822, 18.412], [-1.574, 1.86, 18.274], [-6.212, 1.029, 19.206], [-3.116, 3.667, 19.224], [-5.458, -3.108, 19.233], [-2.251, -0.4, 19.226], [-3.082, -2.65, 20.216], [0.025, 0.07, 20.436], [-3.834, 1.446, 20.198], [-0.817, 4.121, 20.187], [-6.09, 0.879, 21.696], [-3.106, 3.671, 21.873], [-5.407, -2.914, 21.713], [-2.404, -0.402, 21.722]]}, "structure_relaxed_in_r2scan": {"lattice_angstrom": [[-1.553, 8.069, 0.0], [-6.212, -5.38, 0.0], [1.61, 2.905, 36.563]], "species": ["Pt", "Pt", "Pt", "Ga", "Ga", "Ga", "Ga", "Ga", "Ga", "Ga", "N", "N", "N", "N", "N", "N", "N", "Al", "Al", "Al", "Al", "Al", "Al", "Al", "N", "N", "N", "N", "N", "N", "N", "Al", "Al", "Al", "Al", "Al", "Al", "Al", "N", "N", "N", "N", "N", "N", "N", "Al", "Al", "Al", "Al", "Al", "Al", "Al", "N", "N", "N", "N", "N", "N", "N", "Al", "Al", "Al", "Al", "Al", "Al", "Al", "N", "N", "N", "N", "N", "N", "N", "Al", "Al", "Al", "Al", "Al", "Al", "Al", "N", "N", "N", "N", "N", "N", "N", "Al", "Al", "Al", "Al", "Al", "Al", "Al", "N", "N", "N", "N", "N", "N", "N", "Al", "Al", "Al", "Al", "Al", "Al", "Al", "N", "N", "N", "N", "N", "N", "N", "Al", "Al", "Al", "Al", "Al", "Al", "Al", "N", "N", "N", "N", "N", "N", "N", "Al", "Al", "Al", "Al", "Al", "Al", "Al", "Pt", "Pt", "Pt", "Pt", "Pt", "Ga", "Ga", "Ga", "Ga", "Ga", "Ga", "Ga", "Ga", "Pt", "Pt", "Pt", "Pt", "Ga", "Ga", "Ga", "Ga", "Ga", "Ga", "Ga", "Ga", "Pt", "Pt", "Pt", "Pt", "Ga", "Ga", "Ga", "Ga", "Ga", "Ga", "Ga", "Ga"], "cartesian_positions_angstrom": [[-2.387, 1.394, -13.676], [-5.436, -1.38, -13.705], [-6.224, 2.672, -13.672], [-3.148, -0.514, -12.274], [-4.198, 2.87, -12.266], [-6.624, 0.297, -12.283], [-3.103, 5.373, -12.06], [-1.456, 3.146, -12.191], [-4.304, -2.999, -12.192], [-0.435, -0.102, -12.177], [-3.133, -0.046, -10.285], [-4.604, 2.687, -10.276], [-6.238, 0.05, -10.29], [-1.512, 2.744, -10.25], [-4.631, -2.75, -10.252], [-0.066, 0.009, -10.245], [-3.104, 5.381, -10.07], [-4.694, -0.904, -9.722], [-6.2, 1.828, -9.718], [-3.079, 1.767, -9.717], [-1.536, 4.519, -9.602], [-4.635, 4.453, -9.601], [-1.592, -0.901, -9.599], [-6.21, -3.583, -9.676], [-4.671, -0.901, -7.8], [-6.211, 1.806, -7.797], [-3.094, 1.786, -7.797], [-6.211, -3.585, -7.776], [-1.538, 4.483, -7.721], [-4.666, 4.472, -7.721], [-1.56, -0.884, -7.72], [-4.652, 2.677, -7.175], [-6.203, 0.012, -7.173], [-3.121, 0.002, -7.174], [-1.547, 8.076, -7.168], [-4.666, -2.686, -7.168], [-1.55, 2.683, -7.168], [-3.105, 5.38, -7.161], [-4.663, -2.685, -5.271], [-6.207, 0.006, -5.275], [-3.113, 0.001, -5.275], [-4.656, 2.683, -5.275], [0.006, 0.002, -5.271], [-1.554, 2.684, -5.271], [-3.106, 5.38, -5.264], [-6.212, -3.586, -4.677], [-1.551, 4.483, -4.684], [-4.661, -0.894, -4.676], [-6.209, 1.794, -4.676], [-1.554, -0.895, -4.684], [-3.106, 1.791, -4.676], [-4.66, 4.482, -4.684], [-6.212, -3.586, -2.781], [-1.553, 4.483, -2.781], [-4.659, -0.897, -2.781], [-6.212, 1.793, -2.781], [-1.553, -0.897, -2.781], [-3.106, 1.793, -2.781], [-4.659, 4.483, -2.781], [-4.659, -2.69, -2.193], [-6.212, 0.0, -2.193], [-3.106, 0.0, -2.193], [-4.659, 2.69, -2.193], [0.0, 0.0, -2.193], [-1.553, 2.69, -2.193], [-3.106, 5.38, -2.193], [-4.659, -2.69, -0.294], [-6.212, 0.0, -0.294], [-3.106, 0.0, -0.294], [-4.659, 2.69, -0.294], [0.0, 0.0, -0.294], [-1.553, 2.69, -0.294], [-3.106, 5.38, -0.294], [-6.212, -3.586, 0.294], [-1.553, 4.483, 0.294], [-4.659, -0.897, 0.294], [-6.212, 1.793, 0.294], [-1.553, -0.897, 0.294], [-3.106, 1.793, 0.294], [-4.659, 4.483, 0.294], [-6.212, -3.586, 2.193], [-1.553, 4.483, 2.193], [-4.659, -0.897, 2.193], [-6.212, 1.793, 2.193], [-1.553, -0.897, 2.193], [-3.106, 1.793, 2.193], [-4.659, 4.483, 2.193], [-4.659, -2.69, 2.781], [-6.212, 0.0, 2.781], [-3.106, 0.0, 2.781], [-4.659, 2.69, 2.781], [0.0, 0.0, 2.781], [-1.553, 2.69, 2.781], [-3.106, 5.38, 2.781], [-4.659, -2.688, 4.683], [-6.208, -0.008, 4.682], [-3.113, -0.007, 4.68], [-4.662, 2.685, 4.684], [-0.004, -0.004, 4.684], [-1.553, 2.681, 4.683], [-3.103, 5.381, 4.683], [-6.206, -3.591, 5.271], [-1.55, 4.477, 5.262], [-4.658, -0.899, 5.289], [-6.219, 1.782, 5.266], [-1.562, -0.892, 5.275], [-3.108, 1.781, 5.265], [-4.659, 4.483, 5.26], [-4.654, 4.482, 7.154], [-1.549, 4.469, 7.158], [-3.111, 1.774, 7.162], [-6.196, -3.596, 7.177], [-6.228, 1.772, 7.167], [-1.573, -0.884, 7.182], [-4.659, -0.903, 7.21], [-1.555, 2.671, 7.731], [-4.667, 2.681, 7.71], [-3.095, 5.381, 7.729], [-1.561, 8.058, 7.759], [-4.642, -2.704, 7.775], [-6.226, -0.015, 7.783], [-3.118, 0.006, 7.823], [-1.554, 2.636, 9.615], [-4.686, 2.692, 9.58], [-3.067, 5.392, 9.607], [-1.564, 8.046, 9.671], [-4.608, -2.726, 9.706], [-6.246, -0.026, 9.706], [-3.153, 0.026, 9.784], [-6.211, -3.587, 10.254], [-4.557, 4.454, 10.236], [-6.188, 1.787, 10.267], [-1.588, 4.4, 10.292], [-1.586, -0.92, 10.333], [-3.158, 1.876, 10.306], [-4.714, -0.941, 10.327], [-3.135, 3.605, 12.306], [-0.066, 0.208, 12.385], [-6.305, -2.018, 12.512], [-2.144, -1.772, 12.744], [-5.288, 1.733, 12.687], [-4.136, -3.772, 12.924], [-1.214, 5.677, 12.983], [-4.342, -0.612, 13.204], [-1.944, 1.594, 13.165], [-4.003, 1.445, 14.91], [-0.045, 0.099, 14.869], [-0.657, 3.944, 14.983], [-3.107, -2.53, 14.997], [-5.514, 3.284, 15.67], [-2.244, 5.806, 15.481], [-4.645, -0.819, 15.949], [-1.662, 1.788, 15.783], [-2.245, -0.513, 16.634], [-5.519, -3.088, 16.774], [-3.144, 3.674, 16.633], [-6.253, 1.0, 16.636], [-5.451, 3.281, 18.272], [-2.29, 5.912, 18.19], [-4.691, -0.853, 18.48], [-1.552, 1.906, 18.355], [-6.216, 1.045, 19.176], [-3.111, 3.712, 19.204], [-5.48, -3.124, 19.375], [-2.284, -0.389, 19.163], [-3.074, -2.64, 20.237], [-0.008, 0.055, 20.459], [-3.838, 1.473, 20.213], [-0.855, 4.175, 20.231], [-6.053, 0.999, 21.693], [-3.081, 3.774, 21.899], [-5.329, -2.585, 21.772], [-2.403, -0.328, 21.702]]}}], "notes_on_the_results": {"notes": ["the search could add or remove atoms at the chemical potentials given, as if from a reservoir, and the interface energy includes what that gained; had the two crystals been their only source, with pure elements left over, the same cells would give 2.12 J/m², or less if those elements reacted in turn"]}, "run_times": ["structure search with the learned potential PET-MAD (173 atoms): 811 s on 16 vCPUs (AMD EPYC).", "r²SCAN relaxation in our DFT code (173 atoms): 528 s on 16 vCPUs (Intel Xeon).", "r²SCAN single point in our DFT code (173 atoms): 767 s on 16 vCPUs (Intel Xeon)."]}